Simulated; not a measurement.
{"formula": "HgC4N3H5Cl2", "space_group": "P2_1/m", "property": "dielectric response", "method": {"name": "r²SCAN perturbation theory for the field, and r²SCAN+rVV10 finite displacements for the vibrations, at 0 K", "program": "dft"}, "notes": ["Harmonic stretches of bonds to H lie several per cent above the real ones.", "Any group that turns in the real crystal, and would add to the static permittivity, is held here in one orientation.", "The indices and the reflectance, at normal incidence, hold well below the gap and above the vibrations, and the polarisability is by Clausius and Mossotti's relation. A single permittivity is a mean over directions, and the single index and the reflectance follow from the mean electronic permittivity. The principal indices are listed lowest first, and the birefringence is their spread.", "Tensors have x along a and y in the plane of a and b, and a Born tensor is that of the atom at its site's listed position, with a row for each direction of the field. An element's sites are numbered in the structure's order.", "The listed frequencies are harmonic, at Γ and transverse, with each degenerate set given once. Stability away from Γ wasn't calculated.", "The values leave out spin–orbit coupling.", "The remaining notes are on the crystal's structure and ground state.", "The gap in r²SCAN+rVV10 is typically 20 to 30% too narrow, by our tests."], "caution": "Some of these results are doubtful; see the notes after them.", "structure": {"cell": {"a": 3.756, "b": 13.801, "c": 7.025, "beta": 96.64}, "sites": [["Hg", "2a", 0, 0, 0], ["C", "2e", 0.0674, 0.25, 0.083], ["C", "2e", 0.8635, 0.25, 0.4391], ["C", "4f", 0.0861, 0.6646, 0.6581], ["N", "2e", 0.1791, 0.25, 0.9094], ["N", "4f", 0.012, 0.1636, 0.1656], ["H", "2e", 0.7842, 0.25, 0.582], ["H", "4f", 0.128, 0.5946, 0.5943], ["H", "4f", 0.2663, 0.1872, 0.8559], ["Cl", "4f", 0.4781, 0.555, 0.2532]], "relaxed_in": "r²SCAN+rVV10", "starting_structure": "a measured one from the Crystallography Open Database"}, "values": {"static_permittivity": 7.01, "electronic_permittivity": 3.36, "ionic_permittivity": 3.65, "refractive_index": 1.83, "principal_refractive_indices": [1.733, 1.871, 1.888], "birefringence": 0.155, "reflectance_below_the_gap": 0.086, "electronic_polarisability_Å3_per_formula_unit": 19.0, "static_permittivity_tensor": [[7.66, 0, -1.28], [0, 8.35, 0], [-1.28, 0, 5.02]], "electronic_permittivity_tensor": [[3.09, 0, -0.19], [0, 3.57, 0], [-0.19, 0, 3.41]], "born_charges_e": [{"site": "Hg", "mean": 2.44, "tensor": [[2.66, -0.14, 0.19], [-0.11, 2.76, 0.37], [0.19, 0.3, 1.91]]}, {"site": "C1", "mean": 1.13, "tensor": [[0.93, 0, -0.97], [0, 0.62, 0], [-0.79, 0, 1.83]]}, {"site": "C2", "mean": -0.56, "tensor": [[-0.18, 0, 0.03], [0, -1.22, 0], [-0.03, 0, -0.27]]}, {"site": "C3", "mean": 0.56, "tensor": [[0.22, 0, -0.29], [0.31, 0.66, -0.66], [-0.32, 0.06, 0.8]]}, {"site": "N1", "mean": -1.2, "tensor": [[-0.93, 0, 0.73], [0, -0.78, 0], [0.3, 0, -1.88]]}, {"site": "N2", "mean": -1.05, "tensor": [[-0.65, -0.28, 0.38], [0.04, -1.23, -0.48], [0.4, 0.51, -1.25]]}, {"site": "H1", "mean": 0.15, "tensor": [[0.17, 0, 0.06], [0, 0.12, 0], [0.13, 0, 0.17]]}, {"site": "H2", "mean": 0.17, "tensor": [[0.17, -0.04, 0.01], [-0.03, 0.13, -0.02], [-0.01, -0.11, 0.22]]}, {"site": "H3", "mean": 0.51, "tensor": [[0.42, -0.33, -0.12], [-0.23, 0.7, 0.3], [0.05, 0.27, 0.41]]}, {"site": "Cl", "mean": -1.18, "tensor": [[-1.48, -0.11, 0.01], [-0.12, -1.01, -0.09], [-0.01, -0.09, -1.05]]}], "infrared_active_frequencies_cm-1": [18, 38, 55, 63, 72, 87, 100, 102, 105, 110, 160, 171, 202, 207, 247, 250, 413, 472, 518, 534, 611, 612, 665, 798, 820, 889, 1002, 1008, 1016, 1053, 1110, 1137, 1289, 1329, 1385, 1468, 1513, 1585, 1619, 1661, 3170, 3171, 3217, 3414, 3519], "permittivity_that_each_adds": [0.0, 0.04, 0.69, 0.1, 1.42, 0.0, 0.07, 0.26, 0.02, 0.49, 0.07, 0.0, 0.01, 0.08, 0.02, 0.1, 0.0, 0.04, 0.03, 0.12, 0.0, 0.0, 0.01, 0.01, 0.01, 0.0, 0.0, 0.0, 0.0, 0.01, 0.0, 0.0, 0.0, 0.0, 0.01, 0.0, 0.01, 0.01, 0.01, 0.02, 0.0, 0.0, 0.0, 0.01, 0.01], "other_optical_frequencies_cm-1": [58, 71, 73, 81, 90, 114, 115, 122, 142, 188, 202, 218, 219, 414, 479, 518, 534, 610, 612, 667, 798, 820, 887, 1002, 1009, 1017, 1057, 1108, 1137, 1290, 1325, 1384, 1468, 1512, 1594, 1617, 1660, 3169, 3171, 3217, 3410, 3528], "highest_polar_longitudinal_frequency_cm-1": 3533}, "ground_state": {"method": "r²SCAN+rVV10", "program": "dft", "energy_above_hull_meV_per_atom": 184, "magnetic_order": "none"}, "notes_on_the_results": {"notes": ["Of the 3.65 that the ions add to the mean permittivity, 1.42 comes from the vibration at 72 cm⁻¹ (kinetic energy 42% Hg and 37% Cl), 0.69 from that at 55 cm⁻¹ (45% Hg, 23% C, 15% N and 14% Cl) and 0.49 from that at 110 cm⁻¹ (62% Cl, 12% N, 12% Hg and 12% C). The polar vibrations' mean frequency, weighted by what each adds and taken over inverse squares, is 77 cm⁻¹. That leaves out those under 55 cm⁻¹, which together add only 0.04.", "The lowest optical vibration's kinetic energy is 73% Hg and 22% Cl, and the highest one's 90% H.", "The lowest frequency is too near zero to tell whether the crystal would distort, since for such a vibration a real one under 20 cm⁻¹ can't be told from an imaginary one.", "The structure's symmetry forbids piezoelectricity."], "on_the_method": {"known_error": "In our tests against measurements, in r²SCAN, electronic permittivities of main-group and closed-shell compounds were typically 4% too high (65 crystals), and static ones under 20 were 4% off (85, mostly measured at room temperature), but no tested crystal was molecular or hydrogen-bonded."}}, "run_times": {"this_property": ["r²SCAN+rVV10 finite-difference Γ-point phonons with their ground state (30 atoms, 40 k-points): 7.3 min on 16 vCPUs (Intel Xeon).", "r²SCAN DFPT permittivity and Born charges with their ground state (30 atoms, 40 k-points, further k-points of its own for the field's response): 23 s on 16 vCPUs (AMD EPYC).", "Together these used 2.0 vCPU-hours."]}}